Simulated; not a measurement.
{"formula": "Y2HfIr4Ga3", "space_group": "P-4m2", "property": "Mössbauer parameters", "of": {"nucleus": "193Ir"}, "method": {"name": "r²SCAN", "program": "dft", "known_error": "These runs use's own PAW data, which differ from the ground state's."}, "notes": ["Spin–orbit coupling is left out, which can move the gradients at and beside Hf and Ir. In our tests it moved some heavy elements' by next to nothing, and Bi's in Bi₂Se₃ by over half."], "values": {"sites": {"Ir1": {"isomer_shift_mm_per_s": 0.01, "quadrupole_splitting_mm_per_s": 4.76, "Vzz_1e21_V_per_m2": 30.9, "asymmetry": 0, "Vzz_axis": "along c"}, "Ir2": {"isomer_shift_mm_per_s": 0.02, "quadrupole_splitting_mm_per_s": 4.22, "Vzz_1e21_V_per_m2": 27.4, "asymmetry": 0, "Vzz_axis": "along c"}, "Ir3": {"isomer_shift_mm_per_s": 1.62, "quadrupole_splitting_mm_per_s": -5.39, "Vzz_1e21_V_per_m2": -32.7, "asymmetry": 0.65, "Vzz_axis": "along c (towards a neighbouring Ga)"}}, "mean_isomer_shift_mm_per_s": 0.82}, "structure": {"cell": {"a": 4.152, "c": 10.86}, "sites": [["Y", "2g", 0, 0.5, 0.2803], ["Hf", "1a", 0, 0, 0], ["Ir", "1c", 0.5, 0.5, 0.5], ["Ir", "1d", 0, 0, 0.5], ["Ir", "2g", 0, 0.5, 0.8524], ["Ga", "1b", 0.5, 0.5, 0], ["Ga", "2g", 0, 0.5, 0.6237]], "relaxed_in": "r²SCAN", "starting_structure": "a calculated one from the Alexandria database"}, "ground_state": {"method": "r²SCAN", "program": "dft", "energy_above_hull_meV_per_atom": 66, "magnetic_order": "none"}, "notes_on_the_results": {"notes": ["The parameters are for atoms at rest. Velocities are for the γ ray of 73 keV. The splitting has the sign of eQVzz, for the ground level's tabulated quadrupole moment Q of +751 mb (Stone, IAEA, INDC(NDS)-0833, 2021). A site's number counts its element's sites in the structure's order.", "By Löwdin's projections in the DFT code, Ir1's d orbitals hold 8.11 electrons, and dxy + dx²−y² − (dxz + dyz)/2 − dz² is −0.12, with z along the axis of Vzz; Ir2's d orbitals hold 8.10 electrons, and dxy + dx²−y² − (dxz + dyz)/2 − dz² is −0.13, with z along the axis of Vzz; Ir3's d orbitals hold 8.13 electrons, and dxy + dx²−y² − (dxz + dyz)/2 − dz² is +0.11, with z along the axis of Vzz. These counts move charge from anions to cations, so they compare only between sites with like neighbours, and to about 0.03 electron. A positive imbalance makes Vzz more positive, but uneven p orbitals, which aren't counted, often outweigh it.", "The isomer shift is against Ir metal, from the density at the nucleus by a straight line that is fitted to the measured shifts of 7 sites. So few sites make the known error itself unsure, and five of them are complex ions, which we calculated in salts of our own choice."]}, "run_times": {"this_property": ["r²SCAN single point with electric field gradients (10 atoms, 2,250 k-points): 70 s on 4 vCPUs (Intel Xeon).", "r²SCAN single point with electric field gradients on a coarser k-mesh as a check (10 atoms, 968 k-points): 29 s on 4 vCPUs (AMD EPYC).", "r²SCAN single point (10 atoms, 486 k-points): 61 s on 4 vCPUs (Intel Xeon).", "Together these used 11 vCPU-minutes."]}}